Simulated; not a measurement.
{"formula": "La3Rh2Al9", "space_group": "Immm", "property": "optical response and colour of a metal", "method": {"name": "r²SCAN", "program": "dft", "known_error": "In our tests on 21 metals, its reflectance near 633 nm missed the measured one by 4 percentage points in the median, but by 19 to 28 in copper, TiN and AuAl₂, and in an earlier test by 38 in VN."}, "notes": ["The spectrum is that of independent particles, without local fields or spin–orbit coupling. The free electrons' damping isn't calculated, but taken as 0.1 eV. The transitions between bands are smeared by 0.1 eV, and their lifetimes, which would smooth peaks and dips, are left out.", "A reflectance is a flat surface's at normal incidence, and the colour is that of its mirror reflection in daylight. They and ε are means over polarisations. The film is free-standing and has that mean ε, and the sunlight is AM1.5G. The sphere is far smaller than the wavelength, and a value for a range is a mean over photon energy.", "r²SCAN misplaces the f levels of La, so the transitions from or to them are unreliable.", "The lowest plasmon is taken as the first energy at which ε₁ rises through zero with an ε₂ under 2, or under 5 if that zero is sharp. The strongest peak of energy loss can lie far higher. Over 8 eV ε₁ often grazes zero, so the plasmon can be many eV wide, and another zero could have counted. Its energy hasn't been tested against measurement."], "values": {"unscreened_plasma_energy_of_free_electrons_eV": 2.57, "least_unscreened_plasma_energy_over_polarisations_eV": 2.31, "polarisation_of_plasmon_and_onset": "along a", "lowest_plasmon_eV": 14.07, "interband_onset_eV": null, "reflectance_percent": {"450 nm": 53, "550 nm": 55, "633 nm": 56, "650 nm": 56}, "permittivity_at_633_nm": {"ε1": 0.75, "ε2": 25}, "interband_ε2": {"0.5 eV": 37, "0.75 eV": 40, "1 eV": 35, "1.25 eV": 36, "1.5 eV": 34, "2 eV": 24, "3 eV": 14, "5 eV": 9.7}, "colour_CIELAB": {"L*": 79, "a*": -1, "b*": 2, "C*": 2}, "sunlight_absorbed_by_an_opaque_piece_percent": 43, "daylight_through_a_10_nm_film_percent": 20, "width_of_hyperbolic_range_eV": 0.0, "absorption_of_a_small_sphere_in_water_um2_per_um3": {"400 to 700 nm": 14, "700 to 1350 nm": 4.2}, "mean_interband_ε2_from_800_to_2500_nm": 37}, "structure": {"cell": {"a": 4.416, "b": 9.914, "c": 12.785}, "sites": [["La", "2a", 0, 0, 0], ["La", "4i", 0, 0, 0.2999], ["Rh", "4h", 0, 0.1906, 0.5], ["Al", "2d", 0.5, 0, 0.5], ["Al", "8l", 0, 0.2821, 0.1224], ["Al", "8l", 0, 0.3559, 0.3459]], "relaxed_in": "r²SCAN", "starting_structure": "a calculated one from the Alexandria database"}, "ground_state": {"method": "r²SCAN", "program": "dft", "energy_above_hull_meV_per_atom": 77, "magnetic_order": "none"}, "notes_on_the_results": {"notes": ["The free electrons' plasma energy is 2.57 eV (3.0 along a, 2.3 along b and 2.3 along c). The plasmon is given for light polarised along a, where the crystal conducts best. That polarisation's ε₁ first rises through zero at 0.61 eV, but with an ε₂ of 44 that is too damped to count as a plasmon. The lowest zero that is sharp, or has little loss, is the plasmon at 14.07 eV.", "For light polarised along a, the ε₂ of the transitions between bands is already over 1 at 0.3 eV, the lowest energy that is looked at, so no onset is given. A clear window, in which it stays under 1 just above the plasmon, is looked for only where the plasmon lies under 5 eV.", "At 633 nm, depending on the polarisation, it reflects 55% along a, 57% along b and 57% along c, a contrast of 2 points.", "The absorption of a small sphere of it in water has no strong, clear peak between 0.5 and 5 eV, but rises to 56 μm² per μm³ by 5 eV. The sphere's plasmon needs ε₁ near −3.5 and a small ε₂.", "From 1.99 eV to 2.37 eV, ε₁ is negative for one polarisation and positive for another, and that is the widest of several such stretches. But to count as hyperbolic it has to be larger in size than ε₂ in both, and no such range is 0.05 eV wide. Within that stretch it comes nearest at 2.28 eV, where ε is −1.1 + 22i along a, −3.1 + 19i along b and 1.4 + 22i along c."]}, "run_times": {"this_property": ["r²SCAN single point with independent-particle optics (14 atoms, 288 k-points, 144-point k-mesh for the optics, 175 bands, k·p interpolation between the k-points): 34 s on 16 vCPUs (AMD EPYC)."]}}